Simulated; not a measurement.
{"formula": "KTlSb2O4", "space_group": "C2", "property": "spin–orbit splittings at the band edges", "method": {"name": "r²SCAN with spin–orbit coupling", "program": "dft", "known_error": "In our tests on 11 semiconductors with no atom heavier than tellurium, r²SCAN's split-off energies were typically 5% under the measured ones (in Carrier and Wei, arXiv:cond-mat/0403409), while its gaps are usually too narrow, and its spin splittings have had only one test against measurement (Sakano et al., arXiv:1205.3005)."}, "notes": ["The bands, and so the gap, were made self-consistent with spin–orbit coupling, with no atom moved.", "The ground state's gap with the coupling is from another run, whose band edges were sought in another way.", "Coordinates of k are in the reciprocal axes of the conventional cell.", "The remaining notes are on the crystal's structure and ground state.", "The gap in r²SCAN is typically 20 to 30% too narrow, by our tests."], "values": {"r²SCAN_gap_without_the_coupling_eV": 2.17, "r²SCAN_gap_with_the_coupling_eV": 2.09, "valence_top_at": "near k = (0.25, 0, −0.06)", "conduction_bottom_at": "near k = (0, 1, 0.08)", "valence_spin_splitting_meV": 14, "conduction_spin_splitting_meV": 110, "conduction_spin_splitting_coefficient_α_eV_Å": 0.47}, "structure": {"cell": {"a": 7.478, "b": 9.854, "c": 5.485, "beta": 125.96}, "sites": [["K", "2a", 0, 0, 0], ["Tl", "2b", 0, 0.2792, 0.5], ["Sb", "2a", 0, 0.5542, 0], ["Sb", "2b", 0, 0.7293, 0.5], ["O", "4c", 0.1976, 0.6757, 0.9693], ["O", "4c", 0.2015, 0.6111, 0.4692]], "relaxed_in": "r²SCAN", "starting_structure": "a calculated one from the Open Quantum Materials Database"}, "ground_state": {"method": "r²SCAN", "program": "dft", "energy_above_hull_meV_per_atom": 20, "magnetic_order": "none"}, "notes_on_the_results": {"notes": ["Without the coupling, neither edge is a threefold level that lies clear of the other bands, so no split-off energy is given.", "Spins at the valence edge: the band's two branches lie 14 meV apart, with their spins roughly along [1 0 −3]. The edge is a valley away from the k-points at which time reversal makes them meet, so it has no linear coefficient. Of such points the band comes nearest to the edge at Γ, 7.8 meV lower, near which its branches part by 2αk, with α of 0.08 eV Å roughly along [1 0 2] and next to nothing across it.", "Spins at the conduction edge: the band's two branches lie 106 meV apart. The edge lies 0.118 Å⁻¹ from the zone-boundary point k = (0, 1, 0), where time reversal makes them meet, and 21 meV lower than the band there. Near that point they part by 2αk, with a linear coefficient α of 0.47 eV Å roughly along [1 0 2], 0.05 along [0 1 0], and next to nothing at right angles to both. The spins keep mostly to one axis, roughly along [1 0 3]. Their component along it makes up 99% of their squared length, with each direction of k weighted by its splitting squared. Rashba's pattern makes up 9% of the spins' squared length, with the same weights."]}, "run_times": {"this_property": ["r²SCAN+SOC single point with band energies (8 atoms, 60 k-points, with a search for the band edges over many further k-points): 35 s on 16 vCPUs (Intel Xeon)."]}}